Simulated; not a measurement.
{"formula": "K2Te2", "space_group": "P6_3/mmc", "property": "Bader charges", "method": {"name": "r²SCAN+rVV10, with Bader's analysis of the density", "program": "our DFT code", "known_error": "In our tests on over 100 crystals, our DFT code's and VASP's mean charges of an element differed by 0.01 e in the median, and by about 0.3 e at most, in perchlorates, where our DFT code's match a calculation with all the electrons."}, "notes": ["A Bader charge is not an oxidation state: in a salt it's usually smaller, and in an alloy it also counts how the atoms share the space.", "Our own script averages the atoms' charges, and gives any maximum of the density on a bond between two like atoms of a non-metal or metalloid to those atoms.", "The values leave out spin–orbit coupling.", "The remaining notes are on the crystal's structure and ground state.", "A real form can lie above another if it is made at high pressure or temperature. DFT can also misrank two forms, as r²SCAN puts rutile above anatase, and hcp Co above bcc.", "Without spin–orbit coupling, a narrow gap in r²SCAN+rVV10 of a compound of Sb, Te, Hg or Tl can be too wide as well as too narrow.", "With spin–orbit coupling a gap in r²SCAN+rVV10 is usually too narrow, so it needn't be nearer the real one than the gap without."], "values": {"mean_charges_e": {"K": 0.79, "Te": -0.79}, "mean_basin_volumes_Å3": {"K": 23.7, "Te": 56.1}}, "structure": {"cell": {"a": 5.557, "c": 12.147}, "sites": [["K", "2a", 0, 0, 0], ["K", "2c", "1/3", "2/3", 0.25], ["Te", "4f", "1/3", "2/3", 0.6342]], "relaxed_in": "r²SCAN+rVV10", "starting_structure": "a calculated one from the Materials Project"}, "ground_state": {"method": "r²SCAN+rVV10", "program": "our DFT code", "energy_above_hull_meV_per_atom": 17, "magnetic_order": "none"}, "notes_on_the_results": {"notes": ["The remaining notes are on the crystal's structure and ground state.", "The crystal lies 17 meV per atom above another structure of this formula, one built by analogy with a form of RbTe, in space group Pbam."]}, "run_times": {"this_property": ["Our DFT code, r²SCAN+rVV10 single point with Bader charges (8 atoms, 147 k-points): 16 s on 4 vCPUs (AMD EPYC)."]}}